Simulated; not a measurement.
{"material": "amorphous Ga₂Ge₂O₇ on monolayer WSe₂", "family": "amorphous insulators on monolayer channels", "design": {"channel": "WSe2", "host": "Ga", "guest": "Ge", "share": 0.5, "nitrogen": 0}, "what": "band alignment of amorphous Ga₂Ge₂O₇ and monolayer WSe₂, as the mean of 16 stacks", "method": "A stack is periodic, with one perfect trigonal prismatic sheet of 12 formula units between the two faces of a film of the insulator. The film was melted and quenched alone by the learned potential PET-MAD, with every mass set to 25 u, and four hydrogens on each face, which extra anions balance (two H₂O in an oxide). Restraints kept it within 21 Å, the anions apart, and each hydrogen on an anion near its face. That potential, with D3's dispersion, laid the sheet on the film and set the stack's height. Then r²SCAN+rVV10 relaxed its atoms for up to about eight steps at Γ, and r²SCAN at one other k-point lined up the sheet and the film's middle by the potentials at their atoms. The insulator's edges are medians over 6 cells of the glass alone, which PET-MAD quenched and r²SCAN relaxed. They are from PBE0 with 1/ε∞ of exact exchange, in one snapshot of PET-MAD's zero-point and 300 K vibrations. The sheet is cut from the 2H crystal, as r²SCAN+rVV10 relaxes that. Its edges are the free sheet's in HSE06, each moved as spin–orbit coupling moves r²SCAN's. The code is our DFT code, but for the crystal, the spin–orbit shifts and the glass's ε∞, which are VASP's. The optical permittivity is from r²SCAN in VASP.", "check_against_measurements": {"summary": "This method failed its check, against 20 barriers for holes by photoemission on MoS₂ and WS₂ of one or more layers. A change of insulator was 1.31 eV off (root mean square), where 0.5 was allowed and predicting no change gives 1.28. The values were 1.0 eV off, and the worst, one each of TiO₂ and ZnO, 2.5 eV. Three changes of channel on silica were 0.95 eV off, against 0.57. Six conduction edges by internal photoemission were from 0.4 eV too low to 1.4 eV too high. These figures are from before hydrogen was tethered to the anions in the melt. The channel's gap, which the barrier for electrons subtracts, is unchecked, as are the density, the permittivity and the bonds.", "properties": {}}, "caveats": ["The barriers rest on the dipoles of the film's faces, which the potential and the assumed amount of hydrogen set, and the standard errors leave that out. The potential feels no long-range field, and nothing keeps a film unpolarised. So a stack's barriers are for the film's middle, between faces whose own can differ by 2 eV. An insulator that is grown on a sheet may meet it quite differently, and its screening of the sheet's gap isn't included.", "A stack has a gap if r²SCAN gives it over 0.3 eV at its one k-point. The others are averaged in, and the mean is unsound if they are the majority.", "By our own rule, a cell is partly crystallised if its cations' strongest Bragg peak is over half a perfect crystal's. Glassy ones have 0.15 to 0.4 of it, and some lie between.", "The hybrid's gaps of these glasses can miss those of real films by about 2 eV either way. Silica's is 9.9 eV against a measured 8.9 (Afanas'ev and Stesmans, 2000).", "The quick quench leaves defects in some films, such as molecules of water, or silicon with under four anions."], "percent_of_stacks_with_a_gap": 93.75, "channel_gap_ev": 1.763, "values": {"electron_barrier_ev": -0.627, "hole_barrier_ev": 4.566, "insulator_gap_ev": 5.701, "density_g_cm3": 4.064, "optical_permittivity": 2.834}, "standard_errors_of_sampling": {"electron_barrier_ev": 0.129, "hole_barrier_ev": 0.15, "insulator_gap_ev": 0.115, "density_g_cm3": 0.03, "optical_permittivity": 0.035}, "standard_deviation_between_stacks_ev": 0.493, "with_the_glass_edges_from": {"r2scan": {"electron_barrier_ev": -1.522, "hole_barrier_ev": 2.826}, "hse06": {"electron_barrier_ev": -1.155, "hole_barrier_ev": 3.644}, "dielectric_dependent_pbe0_at_rest": {"electron_barrier_ev": -0.466, "hole_barrier_ev": 4.713}}, "partly_crystallised_but_counted_with_the_rest": {"stacks": "0 of 16", "cells_of_the_glass": "0 of 6"}, "estimate_for_four_sheets": {"how": "No such stack was calculated. Four free sheets' edges are placed by the potentials at their outermost sheet's atoms, in the monolayer's line-up. They are from a 6×6 k-mesh, which can widen the gap by about 0.1 eV.", "electron_barrier_ev": -0.511, "hole_barrier_ev": 4.623, "channel_gap_ev": 1.59}, "definitions": "The barrier for holes is the channel's valence edge less the insulator's, and that for electrons is the insulator's conduction edge less the channel's. By our own rule, the glass's valence edge passes over one filled level for every 20 anions, which in oxides usually puts it 0.2 to 0.7 eV under the highest, and with nitrogen can put it further. Its conduction edge passes over up to as many empty levels that are spread over fewer than ten atoms.", "run_times": ["r²SCAN and HSE06 on the channel in our DFT code, 2 runs (3 to 12 atoms): 24 to 45 s each on 16 vCPUs (AMD EPYC, Intel Xeon).", "melt, quench and vibrations of the glass with PET-MAD, 6 runs (121 atoms): 2,580 to 3,208 s each on 4 vCPUs (AMD EPYC).", "r²SCAN relaxation of the glass in our DFT code, 6 runs (121 atoms): 182 to 1,149 s each on 16 vCPUs (AMD EPYC, Intel Xeon).", "levels of the glass in our DFT code, once with HSE06 and twice with dielectric-dependent PBE0, 6 runs (121 atoms): 630 to 1,525 s each on 16 vCPUs (AMD EPYC, Intel Xeon).", "melt and quench of the film with PET-MAD, 16 runs (155 atoms): 2,557 to 3,363 s each on 4 vCPUs (AMD EPYC).", "relaxation of the sheet on the film with PET-MAD and D3, 16 runs (191 atoms): 334 to 988 s each on 4 vCPUs (AMD EPYC).", "r²SCAN+rVV10 relaxation of the stack in our DFT code, 16 runs (191 atoms): 135 to 217 s each on 16 vCPUs (AMD EPYC, Intel Xeon)."]}